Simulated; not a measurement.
{"property": "core-level binding energies and their shifts (XPS)", "surface": "hydroxylated wurtzite ZnO(10-10), with 3.0 terminal OH, 3.0 bridging OH and 3.0 H₂O per nm²", "species": "What this step leaves on the surface.", "step": "First ligand exchange, on hydroxylated wurtzite ZnO(10-10), with 3.0 terminal OH, 3.0 bridging OH and 3.0 H₂O per nm²: Ti(OiPr)₄ binds at O–H and loses OiPr as iPrOH", "equation": "O–H* + Ti(OiPr)₄ → O–Ti(OiPr)₃* + iPrOH", "notation": "A star marks what is bound to the surface. OiPr is isopropoxo.", "molecules": ["Ti(OiPr)₄, tetraisopropoxotitanium (TTIP)", "iPrOH, isopropanol"], "structure_from": "r²SCAN+rVV10 in our DFT code relaxed it, after a search with a learned potential. In that functional the step's energy is -0.91 eV, where a negative one is downhill. That doesn't show that the step occurs, and the product may have lower forms.", "series": ["Core levels after a step on several surfaces: Ti(OiPr)₄ binds at X–H and loses OiPr as iPrOH, changing the surface", "Core levels after a step on hydroxylated wurtzite ZnO(10-10), with 3.0 terminal OH, 3.0 bridging OH and 3.0 H₂O per nm²: TiL₄ binds at O–H and loses L as HL, changing the ligand L"], "slab": "The slab was cut from the bulk crystal, with 4 bilayers, of which the lowest 2 are held. Water was partly split on it, at places that were sought with the learned potential PET-MAD and ranked in r²SCAN+rVV10. Its back has the same ending, which is held too. Here its cell has 83 O, 64 Zn, 52 H, Ti and 9 C in all, on 1.34 nm², which makes 0.75 of the added species per nm².", "definition": "A binding energy is the energy that takes one electron out of that atom's core shell, with the other electrons relaxed and the nuclei held, as in the main line of an X-ray photoelectron spectrum (XPS). It counts from the clean face's vacuum level, with the substrate's own lines held where they are on the clean face, as spectra are aligned in practice. A measured spectrum counts from the sample's Fermi level, and so lies several eV lower, so it's the distances between the lines here, the substrate's included, that compare with one. A shift is this line less the other, so that a positive one is a higher binding energy. Its initial-state part is the change in the depth of the shell's Kohn–Sham level without a hole, and its final-state part is the rest, which is negative where the hole is better screened. Satellites, multiplets and vibrations are left out.", "method": "Plane-wave PAW DFT in VASP 6.6.1, in r²SCAN, HSE06 and PBEsol, all on that one structure, with a cutoff of 450 eV, real-space projectors, Gaussian smearing of 0.05 eV, the Γ point, and the Coulomb kernel cut off across the vacuum. The PAW files are O, Zn, H, Ti_sv and C. Each energy is the difference of two self-consistent total energies, with and without the hole (ΔSCF). The hole is spherical and has no spin, and the rest of the core is frozen. The runs have no spin. The electron leaves the slab. Our own classical correction turns the thin slab, with a hole in every cell, into a thick solid with one hole. It treats the hole as a charge in a layered dielectric (after Komsa and Pasquarello, Phys. Rev. Lett. 110, 095505, 2013), whose permittivity is the slab's own answer to a field in r²SCAN. With a hole the bands' fillings are held, with few or no empty bands, so VASP's warnings of too few bands and of their order are expected. The energy is minimised until a step gains under 3 meV, or for at most 16 steps (twice, if those still gain over 30), in PBEsol from the ground state's orbitals, and then in each other functional from the last one's. That aims at the state which grows out of the ground state, though where the hole pulls an empty level down, electrons can drift into it. Charges are Bader's, from critic2, and count the hole's own. They're only a rough guide to a shift, since a hole makes its atom's basin swell, and the border between two atoms of one element moves easily. So a species' gain of Bader electrons overstates what the hole draws from the slab, most of all where its atom is bonded to the surface. A bond here is a distance within about 0.4 Å of the sum of two covalent radii.", "scale": "The calculation gives only differences, so each functional is made to match one measured line of each element, which no shift depends on: Ti 2p3/2 at 453.8 eV from the Fermi level in titanium (as given by the X-Ray Data Booklet), with HSE06 made to match r²SCAN on TiCl4 gas instead; O 1s at 539.9 eV in H2O gas (as given by Ozaki et al., 2016); C 1s at 290.84 eV in CH4 gas (as given by Wang and Chong, 2025); Zn 2p3/2 at 1021.8 eV from the Fermi level in zinc (as given by the X-Ray Data Booklet), with HSE06 made to match r²SCAN on ZnMe2 gas instead. ", "known_errors": "Our lab check was on OH, water and small molecules on oxides, half of them on TiO₂. r²SCAN missed 14 measured shifts between two lines of one element in one sample by 0.30 eV on average, or 11% of their mean size (HSE06 by 0.31 eV and PBEsol by 0.29 eV), and by 1.1 at most, and had the right sign in 14 of the 14 of 0.2 eV or more. It missed 4 distances between lines of unlike elements by 0.34 eV on average, or 0.16% (HSE06 by 0.26 eV and PBEsol by 0.53 eV), and by 0.5 at most. That met our own marks. It had no case like this one, with such a species on this sort of substrate, so these values' errors may be larger. A transition metal's own line in a compound is less sure: r²SCAN missed 6 measured shifts of Ti, Cr, Fe and Co between gases by 0.45 eV on average, or 18% (HSE06 by 0.30 eV). The scale of Ti and Zn is set in a metallic crystal, and carries over to other materials less well. On such scales r²SCAN's binding energies of gases were off from measurements by -0.1 to +0.1 eV for Sn, -1.2 to -0.3 eV for Ti, -1.1 to -0.3 eV for Cr, +0.3 to +0.4 eV for Fe and +0.2 to +0.9 eV for Co (at most 0.3%), and no other element was tested. A distance between such a line and another element's has that error too, and shifts between like compounds should be surer. On the molecules by which we chose the PAW files, r²SCAN's shifts differed on average from those of all-electron PySCF, whose whole core relaxes, by 0.09 eV for Ti (3%; 3 molecules; 0.10 eV in the final-state part alone), 0.03 eV for O (2%; 8 molecules; 0.05 eV in the final-state part alone), 0.05 eV for C (1%; 10 molecules; 0.03 eV in the final-state part alone) and 0.14 eV for Zn (6%; 3 molecules; 0.29 eV in the final-state part alone). In tests on a few insulators and semiconductors, a line moved by 0.03 eV on average and 0.16 at most with the holes twice as far apart, at the same coverage (21 holes, in PBEsol); by 0.03 eV on average and 0.10 at most with a thicker slab (9 holes, in PBEsol); by 0.01 eV on average and 0.08 at most with a finer k-mesh (15 holes, in PBEsol); by 0.03 eV on average and 0.13 at most with a cutoff of 600 eV and exact projectors (9 holes, in r²SCAN). Between our thin slabs of one compound, the distance of the substrate's own lines from each other varies by up to about 0.4 eV (0.7 in SrTiO₃). No shift of a surface species from a free molecule was checked against measurements, and such a one also has the error of the face's vacuum level. The lines are for this coverage, and include the field of the species in the other cells. In three PBEsol tests outside metals, a quarter of the coverage moved a line by 0.14 to 0.37 eV, or 14 to 27% of the species' change to the vacuum level. A line also depends on its structure: bonds 0.02 Å shorter moved one molecule's Hf 4f by 0.22 eV.", "substrate": {"about": "Its own lines are of a hole on one atom near the clean slab's middle, which is only 6 Å under its outermost atoms, moved by their initial-state shifts to the mean of that element's atoms there.", "binding_energy_eV": {"Zn 2p3/2": {"r²SCAN": 1025.69, "HSE06": 1025.85, "PBEsol": 1025.55}, "O 1s": {"r²SCAN": 534.95, "HSE06": 534.95, "PBEsol": 535.05}}, "electronic_permittivity_in_the_slab's_middle_in_r²SCAN": 4.3, "change_of_the_vacuum_level_from_the_clean_face's_in_r²SCAN_eV": -0.1}, "lines": [{"line": "Ti 2p3/2", "atom": "Ti1", "which_is": "Ti in C9H21O3Ti, bonded to 3 O, and to O of the surface", "atoms_like_it_with_itself": 1, "bond_lengths_ang": {"O": [1.81, 1.88, 1.88], "surface O": [1.71]}, "height_over_the_clean_face's_outermost_heavy_atom_ang": 1.6, "doubt": "Its energy was slow to settle, probably as electrons drifted into a level that the hole pulls down. So every functional's value may include some or all of that transfer, and a measured line may be split, or lie higher. ", "binding_energy_eV": {"r²SCAN": 461.35, "HSE06": 461.56, "PBEsol": 460.96}, "shifts": [{"from": "free Ti(OiPr)4's Ti bonded to 4 O", "eV": {"r²SCAN": -0.95, "HSE06": -0.92, "PBEsol": -1.02}, "initial-state_part_in_r²SCAN_eV": -0.16, "final-state_part_in_r²SCAN_eV": -0.79}], "in_r²SCAN": {"bader_charge_without_and_with_the_hole_e": [2.19, 1.99], "species'_gain_of_bader_electrons_with_the_hole": 0.43, "correction_for_the_hole's_images_already_included_eV": 3.08}}, {"line": "O 1s", "atom": "O2", "which_is": "O in C9H21O3Ti, bonded to C and Ti", "atoms_like_it_with_itself": 3, "bond_lengths_ang": {"C": [1.43], "Ti": [1.88]}, "hydrogen_bonds": ["accepted from O, 1.70 Å from the H"], "height_over_the_clean_face's_outermost_heavy_atom_ang": 2.2, "binding_energy_eV": {"r²SCAN": 535.8, "HSE06": 535.88, "PBEsol": 535.84}, "shifts": [{"from": "the substrate's own line", "eV": {"r²SCAN": 0.85, "HSE06": 0.93, "PBEsol": 0.79}, "initial-state_part_in_r²SCAN_eV": -0.08, "final-state_part_in_r²SCAN_eV": 0.93}, {"from": "free Ti(OiPr)4's O bonded to C and Ti", "eV": {"r²SCAN": -0.52, "HSE06": -0.45, "PBEsol": -0.59}, "initial-state_part_in_r²SCAN_eV": 0.2, "final-state_part_in_r²SCAN_eV": -0.72}], "in_r²SCAN": {"bader_charge_without_and_with_the_hole_e": [-1.21, -0.72], "species'_gain_of_bader_electrons_with_the_hole": 0.19, "range_of_the_like_atoms'_initial-state_shifts_from_this_one_eV": [-0.02, 0.08], "correction_for_the_hole's_images_already_included_eV": 3.18}}, {"line": "C 1s", "atom": "C3", "which_is": "C in C9H21O3Ti, bonded to H, O and 2 C", "atoms_like_it_with_itself": 3, "bond_lengths_ang": {"H": [1.1], "O": [1.43], "C": [1.52, 1.52]}, "height_over_the_clean_face's_outermost_heavy_atom_ang": 2.9, "binding_energy_eV": {"r²SCAN": 291.16, "HSE06": 291.3, "PBEsol": 291.09}, "shifts": [{"from": "free Ti(OiPr)4's C bonded to H, O and 2 C", "eV": {"r²SCAN": -0.59, "HSE06": -0.53, "PBEsol": -0.69}, "initial-state_part_in_r²SCAN_eV": 0.17, "final-state_part_in_r²SCAN_eV": -0.76}], "in_r²SCAN": {"bader_charge_without_and_with_the_hole_e": [0.54, -0.54], "species'_gain_of_bader_electrons_with_the_hole": 0.12, "range_of_the_like_atoms'_initial-state_shifts_from_this_one_eV": [-0.23, 0.06], "correction_for_the_hole's_images_already_included_eV": 3.26}}, {"line": "C 1s", "atom": "C4", "which_is": "C in C9H21O3Ti, bonded to 3 H and C", "atoms_like_it_with_itself": 6, "bond_lengths_ang": {"H": [1.09, 1.09, 1.09], "C": [1.52]}, "height_over_the_clean_face's_outermost_heavy_atom_ang": 4.3, "binding_energy_eV": {"r²SCAN": 289.6, "HSE06": 289.69, "PBEsol": 289.52}, "shifts": [{"from": "free Ti(OiPr)4's C bonded to 3 H and C", "eV": {"r²SCAN": -0.55, "HSE06": -0.48, "PBEsol": -0.64}, "initial-state_part_in_r²SCAN_eV": 0.09, "final-state_part_in_r²SCAN_eV": -0.64}], "in_r²SCAN": {"bader_charge_without_and_with_the_hole_e": [0.03, -1.09], "species'_gain_of_bader_electrons_with_the_hole": 0.13, "range_of_the_like_atoms'_initial-state_shifts_from_this_one_eV": [-0.12, 0.12], "correction_for_the_hole's_images_already_included_eV": 3.41}}, {"line": "O 1s", "atom": "O5", "which_is": "surface O bonded to Zn, and to Ti of the species", "atoms_like_it_with_itself": 1, "bond_lengths_ang": {"Zn": [1.87], "species Ti": [1.71]}, "height_over_the_clean_face's_outermost_heavy_atom_ang": 0.1, "binding_energy_eV": {"r²SCAN": 534.57, "HSE06": 534.59, "PBEsol": 534.62}, "shifts": [{"from": "the substrate's own line", "eV": {"r²SCAN": -0.39, "HSE06": -0.36, "PBEsol": -0.43}, "initial-state_part_in_r²SCAN_eV": -0.66, "final-state_part_in_r²SCAN_eV": 0.27}], "in_r²SCAN": {"bader_charge_without_and_with_the_hole_e": [-1.12, -0.69], "correction_for_the_hole's_images_already_included_eV": 3.03}}], "agreement_of_the_functionals": {"shifts_whose_sign_they_agree_on": 6, "shifts_whose_sign_they_disagree_on": 0, "their_mean_span": "0.13 eV, or 20% of the shifts' mean size"}, "clean_face's_top_atoms'_binding_energies_in_r²SCAN_eV": ["O bonded to H and Zn, 0.0 Å deep: 536.17", "O bonded to 2 H and Zn, 0.0 Å deep: 537.30", "O bonded to H and 3 Zn, 1.6 Å deep: 536.60", "O bonded to 3 Zn, 1.6 Å deep: 534.72", "O bonded to 4 Zn, 2.6 Å deep: 534.95"], "structure": {"about": "In Å, with z along the outward normal. The atoms with lines are numbered, and the rest of the species and the slab's nearest atoms follow.", "cell_ang": [[12.903, 0.0, 0.0], [0.0, 10.392, 0.0], [0.0, 0.0, 29.0]], "atoms": ["Ti1 0.00 0.00 0.00", "O2 1.77 0.08 0.61", "C3 2.53 1.03 1.36", "C4 1.93 1.19 2.74", "O5 -0.03 0.90 -1.45", "C -3.44 1.49 1.53", "C -2.14 1.83 0.82", "C -1.58 3.18 1.22", "O -1.19 0.81 1.10", "H -3.80 0.51 1.21", "H -3.29 1.48 2.61", "H -4.20 2.24 1.29", "H -2.32 1.83 -0.27", "H -1.39 3.21 2.29", "H -0.65 3.36 0.69", "H -2.29 3.97 0.96", "C -2.35 -2.44 0.80", "C -1.07 -2.86 0.11", "C -0.10 -3.53 1.07", "O -0.43 -1.75 -0.52", "H -2.86 -3.31 1.21", "H -2.14 -1.74 1.62", "H -3.02 -1.94 0.10", "H -1.34 -3.56 -0.69", "H 0.13 -2.85 1.90", "H 0.84 -3.78 0.56", "H -0.53 -4.44 1.49", "C 2.60 2.35 0.61", "H 2.54 1.87 3.35", "H 1.89 0.22 3.25", "H 0.92 1.59 2.68", "H 3.54 0.62 1.45", "H 3.21 3.07 1.15", "H 3.04 2.23 -0.39", "H 1.60 2.78 0.48", "H 2.71 -0.08 -0.81", "H -0.13 8.38 -2.19", "Zn -0.04 1.07 -3.31", "H -0.23 5.13 -0.86", "H -3.39 -0.99 -2.00", "H 3.11 4.19 -1.99", "O -3.55 -0.09 -1.59", "O 0.34 5.01 -1.63", "O 3.33 -0.13 -1.58", "O -0.06 8.13 -3.15", "H 1.96 5.08 -1.41", "H -4.53 -0.08 -1.40", "H 0.03 3.51 -2.51", "O 3.20 2.99 -3.17", "Zn -0.02 6.10 -3.18", "O -0.03 3.07 -3.40", "O -3.51 5.09 -1.57", "Zn 3.17 1.08 -3.17", "O 2.96 5.09 -1.58", "H -3.36 4.19 -1.99", "Zn -3.27 1.09 -3.20", "O 1.58 0.40 -4.16", "O -1.67 0.40 -4.15", "H 3.26 -1.05 -2.00"]}, "run_times": ["the ground state of a slab in VASP, in PBEsol and then r²SCAN and then HSE06, with its answer to a field (209 atoms): 5,834 s on 16 vCPUs (Intel Xeon).", "a core hole of a slab in VASP, in PBEsol and then r²SCAN and then HSE06, 5 runs (209 atoms): 3,835 to 4,764 s each on 16 vCPUs (AMD EPYC, Intel Xeon)."]}